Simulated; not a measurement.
{"formula": "Rb2PdC2", "space_group": "P-3m1", "property": "surface energy and band edges", "of": {"face": "(2 1 -3 0)", "termination": "Rb, with PdC2 at 0.59 Å beneath it as cut"}, "method": {"name": "r²SCAN on a slab, with HSE06 for the band edges that are marked so", "program": "dft", "known_error": "In our tests on ten faces, ionisation energies were on average 0.4 eV off in HSE06 and 0.8 in r²SCAN, and up to 1.1 and 1.7 too low (MgO), and seven faces' affinities 0.3 and 0.4 eV off on average, and up to 0.9 and 1.2; the surface energy is untested."}, "notes": ["The band edges are the crystal's own, and leave out the face's states in the gap.", "The cut breaks 16.0 Rb–C (3.15 to 3.58 Å) bonds per nm², for the two new faces together.", "The slab is bare and stoichiometric. A learned potential (PET-OMat) chose its cut and starting positions, from which r²SCAN relaxed it, with its middle held. A reconstruction may have been missed.", "The remaining notes are on the crystal's structure and ground state.", "In an intermetallic compound, boride, carbide or silicide of a transition metal, the gap in r²SCAN can be too wide as well as too narrow."], "structure": {"cell": {"a": 5.386, "c": 5.267}, "sites": [["Rb", "2d", "1/3", "2/3", 0.2834], ["Pd", "1a", 0, 0, 0], ["C", "2c", 0, 0, 0.3801]], "relaxed_in": "r²SCAN", "starting_structure": "a measured one from the Crystallography Open Database", "slab": {"atoms": 45, "thickness_A": 15.9, "surface_cell": {"a": 5.27, "b": 14.25, "gamma": 90.0}}}, "values": {"surface_energy_J_per_m2": 0.34, "ionisation_energy_eV": 2.98, "electron_affinity_eV": 1.26, "ionisation_energy_hse06_eV": 3.48, "electron_affinity_hse06_eV": 1.06, "gap_at_face_eV": 0.94, "filled_surface_states_above_valence_top_eV": 0.79, "tensile_surface_stress_averaged_over_directions_N_per_m": 0.2, "outer_atoms_move_out_from_slab_middle_A": {"Rb": -0.04}}, "ground_state": {"method": "r²SCAN", "program": "dft", "energy_above_hull_meV_per_atom": 0, "magnetic_order": "none"}, "run_times": {"this_property": ["The learned potential PET-OMat, first guess at the structure, which DFT may not use (5 atoms): 8 s on 4 vCPUs (AMD EPYC).", "The learned potential PET-OMat, screening and relaxations of candidate slabs, 3 runs (at most 128 atoms): from 37 s (1 face) to 2.6 min (12 faces) on 16 vCPUs (AMD EPYC), summing to 4.3 min.", "r²SCAN relaxation in a fixed cell, 6 runs (cell with vacuum): from 8 s (15 atoms, 12 k-points, 6 steps) to 77 s (45 atoms, 10 k-points, 7 steps) on 16 vCPUs (Intel Xeon), summing to 3.5 min.", "r²SCAN single point, 7 runs: from 9 s (5 atoms, 108 k-points) to 54 s (25 atoms, 16 k-points, cell with vacuum) on 4 vCPUs (Intel Xeon), summing to 3.0 min.", "r²SCAN single point, 5 runs (cell with vacuum): from 15 s (30 atoms, 12 k-points) to 46 s (45 atoms, 12 k-points) on 16 vCPUs, summing to 2.3 min.", "r²SCAN single point with band energies, 3 runs (cell with vacuum): from 22 s (25 atoms, 16 k-points, bands at 28 k-points) to 39 s (45 atoms, 12 k-points, bands at 22 k-points) on 16 vCPUs, summing to 92 s.", "r²SCAN single point with band energies, 2 runs (5 atoms, bands at 1 k-point): 5 s (5×5×5 k-mesh) and 7 s (4×4×4 k-mesh) on 4 vCPUs (Intel Xeon).", "HSE06 single point with band energies (5 atoms, 5×5×5 k-mesh, bands at 5 k-points): 14 s on 16 vCPUs (Intel Xeon).", "HSE06 single point, 3 runs (cell with vacuum): from 19 s (15 atoms, 9 k-points) to 2.9 min (30 atoms, 8 k-points) on 16 vCPUs (Intel Xeon), summing to 4.0 min.", "Together these used 4.5 vCPU-hours.", "These runs were for 3 cuts of its faces together."]}}